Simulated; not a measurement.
{"layers_of": "Cp", "formula": "C5H5", "series": "Only the coverage changes.", "abbreviations": {"Cp": "cyclopentadienyl, C5H5"}, "face": "Rh(111)", "about": "Part of a network of reactions for the thermal atomic layer deposition of Rh on itself. The slab was cut from the crystal at rev-vdW-DF2's lattice (a = 3.811 Å), and is 6.6 Å thick, with its lowest 50% of atoms held. In rev-vdW-DF2's tests of this slab with Cl, CO and an adatom, a finer k-mesh than the energies' moved an energy of adsorption by up to 0.01 eV (0.6%), a wider cell (where the site was the same) by 0.04 eV (2.1%), and more held layers by 0.06 eV (3.0%), where the percentages are of those energies' mean size. The clean slab has no moment in rev-vdW-DF2, but r²SCAN+rVV10 has a magnetic state that is 3 meV an atom lower, which isn't used.", "method": "Plane-wave PAW DFT in our DFT code. rev-vdW-DF2 made the structures and vibrations, from starts that learned potentials proposed, and r²SCAN+rVV10, optB88-vdW and RPBE are single points on those structures. optB88-vdW is close kin to rev-vdW-DF2, so their agreement shows little. RPBE has no dispersion, so it binds large fragments too weakly, to the slab and to each other. A star marks what is adsorbed. Energies are electronic, with no zero-point energy unless they say so. PET-MAD ran with D3 dispersion. The slab is Rh64, with its lowest 32 atoms held, in a cell of 1.01 nm² by 22.5 Å, with a dipole correction. Its k-mesh is 2×2 shifted for structures and 3×3 shifted for energies, which are extrapolated from a Gaussian smearing of 0.2 eV. Each energy had a search for lower electronic states. rev-vdW-DF2's also tested for a magnet, and the other methods have spin only where it found one. Each layer is the lowest that was found with every copy whole and touching the slab, and with no atom of the slab over about 1.8 Å from its site. It has to repeat with the cell, so an order that doesn't fit is missed. Copies may not come within bonding distance, of about 1.25 single bonds, except by metal, Si or B atoms, or as bare P. Nothing here tests a layer against breaking up, or against a compound of the film. The cell holds only a few copies, and some counts can't pack evenly in it. So where the binding jumps, and by how much, depends on the cell as well as on the ligand. ", "known_errors": ["Against 9 binding energies of H, O and small molecules on Ru, Rh and Ir, derived from measurements, the mean absolute error was 0.33 eV (29% of the mean size) in rev-vdW-DF2, 0.49 (43%) in r²SCAN+rVV10, 0.33 (29%) in optB88-vdW and 0.29 (25%) in RPBE. In rev-vdW-DF2, all of them were too strong. RPBE's error is mostly that of NH₃ and two alkanes, which it binds too weakly or not at all. In rev-vdW-DF2, 7 differences between them of over 0.2 eV (0.61 on average) were 25% off, and 100% had the right sign. So rev-vdW-DF2 missed our pass mark (0.2 eV and 25%, with differences under 50% off and 85% right in sign). Trends between faces are barely tested. No measured case had a halogen, a precursor or a large ligand, or was on Mo or a compound.", "Against the 7 densest layers seen in vacuum on Ru and Rh, the mean absolute error was 0.10 of a layer (17% of the mean size) in rev-vdW-DF2, 0.14 (23%) in r²SCAN+rVV10, 0.10 (17%) in optB88-vdW and 0.08 (14%) in RPBE. Ours end where one more molecule binds by under 30 kT, partly at assumed temperatures, and Cl's and Br's were 56% and 31% too dense in rev-vdW-DF2, though slow sticking may limit the measured ones. Against 2 measured falls of binding with coverage on Ru, the mean absolute error was 0.18 eV (41% of the mean size) in rev-vdW-DF2, 0.15 (34%) in r²SCAN+rVV10, 0.18 (40%) in optB88-vdW and 0.07 (16%) in RPBE. So rev-vdW-DF2 met our pass mark (20% in the layers, and 0.2 eV and 50% in the falls). No measured case was of a large ligand, or on Mo or a compound.", "For 42 random fragments and faces, a search twice as long from another seed differed by 0.010 eV a copy on average over 216 counts (4% of their mean change with coverage), and 0.24 at worst, where no atom of the slab had moved by over 0.8 Å. Where one had, it was 0.037 eV a copy on average over 69 counts (11% of their mean change with coverage), and 0.23 at worst.", "In 54 random cases with no spin in the narrower cells, VASP's r²SCAN+rVV10 gave the changes in a copy's mean energy with coverage within 0.011 eV of this program's on average (2.4% of their mean size), and 0.05 eV at worst."], "search": "At each count the learned potential PET-MAD began 64 to 96 relaxations, of ordered and random arrangements and of changes to the lowest. Another learned potential also ranked the lowest, with short anneals. DFT relaxed up to 4 of each count, and a lower one may exist.", "reaction": "5 CH4(g) → (Cp)* + 7.5 H2(g)", "how_to_read": "A further copy's energy is the mean for those added since the row before. Structures have z from the clean slab's highest atom, and leave out H. Distances between copies leave out H.", "clean_face_in_rev-vdW-DF2": {"sides_Å": [[10.78, 0.0], [-5.39, 9.34]], "repeats_of_its_smallest_cell": 16, "work_function_eV": 5.43, "highest_atoms_Å": "Rh -0.01 0.00 -2.17; Rh -1.35 2.34 -2.17; Rh -2.70 4.67 -2.17; Rh -4.05 7.00 -2.17; Rh 2.69 0.00 -2.17; Rh 1.34 2.34 -2.17; Rh -0.01 4.67 -2.17; Rh -1.35 7.01 -2.17; Rh 5.38 0.00 -2.17; Rh 4.04 2.34 -2.17; Rh 2.69 4.67 -2.17; Rh 1.34 7.01 -2.17; Rh 8.08 0.00 -2.17; Rh 6.73 2.34 -2.17; Rh 5.38 4.67 -2.17; Rh 4.04 7.01 -2.17; Rh -0.01 1.56 0.00; Rh -1.35 3.89 0.00; Rh -2.70 6.23 0.00; Rh -4.05 8.56 0.00; Rh 2.69 1.56 0.00; Rh 1.34 3.89 0.00; Rh -0.01 6.23 0.00; Rh -1.36 8.56 0.00; Rh 5.38 1.56 0.00; Rh 4.04 3.89 0.00; Rh 2.69 6.23 0.00; Rh 1.34 8.56 0.00; Rh 8.08 1.56 0.00; Rh 6.73 3.89 0.00; Rh 5.38 6.23 0.00; Rh 4.03 8.56 0.00"}, "layers": [{"copies": 1, "per_nm²": 1.0, "each_further_copy_eV": {"rev-vdW-DF2": 3.6, "r²SCAN+rVV10": 4.02, "optB88-vdW": 3.69, "RPBE": 5.54, "range": "1.94 eV, 46% of their mean size (0.42 eV without RPBE)", "signs": "agree"}, "in_rev-vdW-DF2": {"copies_by_their_bonds": {"C to 1 Rh (×5)": 1}, "bonds_to_the_slab_Å": {"C–Rh": "2.12 to 2.21"}, "mean_bader_charge_e": -0.13, "work_function_eV": 4.56, "largest_move_of_a_slab_atom_Å": 0.16, "structure_Å": "C 2.21 3.59 2.16; C 1.25 4.65 2.20; C 1.98 5.93 2.20; C 3.39 5.64 2.17; C 3.57 4.17 2.11"}}, {"copies": 2, "per_nm²": 2.0, "each_further_copy_eV": {"rev-vdW-DF2": 3.82, "r²SCAN+rVV10": 4.25, "optB88-vdW": 3.9, "RPBE": 5.88, "range": "2.06 eV, 46% of their mean size (0.43 eV without RPBE)", "signs": "agree"}, "mean_of_all_copies_eV": {"rev-vdW-DF2": 3.71, "r²SCAN+rVV10": 4.13, "optB88-vdW": 3.8, "RPBE": 5.71}, "in_rev-vdW-DF2": {"copies_by_their_bonds": {"C to 1 Rh (×5)": 2}, "bonds_to_the_slab_Å": {"C–Rh": "2.11 to 2.20"}, "to_the_nearest_other_copy_Å": "3.76", "mean_bader_charge_e": -0.21, "work_function_eV": 4.02, "largest_move_of_a_slab_atom_Å": 0.17, "structure_Å": "C 1.94 9.03 2.19; C 3.41 9.03 2.19; C 3.86 7.66 2.16; C 2.68 6.77 2.09; C 1.50 7.66 2.15; C 8.06 5.71 2.10; C 6.89 4.82 2.16; C 7.34 3.45 2.20; C 8.81 3.46 2.20; C 9.25 4.83 2.16"}}, {"copies": 3, "per_nm²": 3.0, "each_further_copy_eV": {"rev-vdW-DF2": 4.18, "r²SCAN+rVV10": 4.64, "optB88-vdW": 4.27, "RPBE": 6.47, "range": "2.29 eV, 47% of their mean size (0.46 eV without RPBE)", "signs": "agree"}, "mean_of_all_copies_eV": {"rev-vdW-DF2": 3.87, "r²SCAN+rVV10": 4.3, "optB88-vdW": 3.96, "RPBE": 5.97}, "in_rev-vdW-DF2": {"copies_by_their_bonds": {"C to 1 Rh (×5)": 3}, "bonds_to_the_slab_Å": {"C–Rh": "2.08 to 2.23"}, "to_the_nearest_other_copy_Å": "3.44 to 3.48", "mean_bader_charge_e": -0.28, "work_function_eV": 3.74, "largest_move_of_a_slab_atom_Å": 0.18, "structure_Å": "C 4.86 6.53 2.10; C 3.49 5.97 2.17; C 2.54 7.04 2.19; C 3.29 8.32 2.18; C 4.69 8.00 2.15; C -2.52 5.86 2.03; C -1.04 5.71 2.06; C -0.78 4.27 2.15; C -2.03 3.55 2.14; C -3.14 4.50 2.06; C 3.26 2.08 2.18; C 4.74 2.11 2.18; C 5.20 0.75 2.16; C 4.04 -0.17 2.09; C 2.84 0.70 2.15"}}, {"copies": 4, "per_nm²": 4.0, "each_further_copy_eV": {"rev-vdW-DF2": 5.59, "r²SCAN+rVV10": 5.91, "optB88-vdW": 5.74, "RPBE": 8.6, "range": "3.01 eV, 47% of their mean size (0.32 eV without RPBE)", "signs": "agree"}, "mean_of_all_copies_eV": {"rev-vdW-DF2": 4.3, "r²SCAN+rVV10": 4.7, "optB88-vdW": 4.4, "RPBE": 6.62}, "in_rev-vdW-DF2": {"copies_by_their_bonds": {"C to 1 Rh (×5)": 4}, "bonds_to_the_slab_Å": {"C–Rh": "2.08 to 2.35"}, "to_the_nearest_other_copy_Å": "3.14", "mean_bader_charge_e": -0.31, "work_function_eV": 3.58, "largest_move_of_a_slab_atom_Å": 0.24, "structure_Å": "C 3.52 6.00 2.25; C 4.99 6.16 2.18; C 5.27 7.56 2.04; C 4.02 8.30 2.04; C 2.95 7.31 2.17; C -2.46 6.40 2.04; C -2.14 7.83 2.17; C -0.72 7.99 2.25; C -0.12 6.64 2.18; C -1.19 5.70 2.05; C 5.94 3.16 2.17; C 5.62 1.74 2.04; C 6.90 1.03 2.05; C 7.96 1.98 2.18; C 7.36 3.32 2.25; C 0.83 1.33 2.25; C 0.25 2.64 2.17; C 1.32 3.63 2.04; C 2.57 2.89 2.04; C 2.29 1.49 2.18"}}], "denser_layers": "With 5 copies PET-MAD's relaxations left no such layer: two copies came within bonding distance (27 starts); a copy rose out of contact with the slab (5 starts). DFT didn't try that count. So the last row is where the search ended, and a real layer may saturate before or after it.", "whether_the_methods_agree_on_further_copies": {"margin_eV": 0.05, "on_each_member's_sign": {"agree": 4, "disagree": 0}, "on_each_pair's_order": {"agree": 6, "disagree": 0}}, "run_times": ["a search for a fragment's layers with the learned potential PET-MAD (124 atoms): 1,538 s on 16 vCPUs (AMD EPYC).", "anneals by molecular dynamics, and relaxations with a learned potential, and not DFT, 4 runs (74 to 104 atoms): 63 to 71 s each on one shared H100.", "relaxations with a learned potential, and not DFT, 4 runs (74 to 104 atoms): 2 s each on one shared H100.", "rev-vdW-DF2 relaxation of a slab in our DFT code, 17 runs (64 to 104 atoms): 27 to 146 s each on 16 vCPUs (AMD EPYC).", "rev-vdW-DF2 single point on a slab in our DFT code, with a search for lower electronic states, 6 runs (64 to 104 atoms): 21 to 479 s each on 16 vCPUs (AMD EPYC).", "r²SCAN+rVV10 single point on a slab in our DFT code, with a search for lower electronic states, 5 runs (64 to 104 atoms): 103 to 226 s each on 16 vCPUs (AMD EPYC, Intel Xeon).", "optB88-vdW single point on a slab in our DFT code, with a search for lower electronic states, 5 runs (64 to 104 atoms): 43 to 92 s each on 16 vCPUs (AMD EPYC).", "RPBE single point on a slab in our DFT code, with a search for lower electronic states, 5 runs (64 to 104 atoms): 26 to 71 s each on 16 vCPUs (AMD EPYC)."]}